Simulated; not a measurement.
{"formula": "Cs2H2SiP4O14", "space_group": "P-1", "property": "effective masses", "method": {"name": "r²SCAN without spin–orbit coupling or phonons, as the bare bands' conductivity masses, averaged over each edge's carriers at 300 K", "program": "The DFT code and BoltzTraP2 26.3.1", "known_error": "We have no test on bands as narrow as its holes', whose masses depend strongly on the functional, and whose real carriers often hop as small polarons, while in our tests the electrons' masses of 12 semiconductors were 8% off HSE06's."}, "notes": ["A carrier's mass is the harmonic mean over directions.", "The distance to the next band is the least at one k-point, among the states within 0.1 eV of the edge.", "Values are capped at 50 mₑ. A heavier mass is only rough, and the interpolation's noise can make it far too light.", "Coordinates of k are in the reciprocal axes of the conventional cell.", "The remaining notes are on the crystal's structure and ground state.", "The gap in r²SCAN is typically 20 to 30% too narrow, by our tests."], "structure": {"cell": {"a": 9.153, "b": 9.254, "c": 9.542, "alpha": 94.78, "beta": 111.03, "gamma": 112.84}, "sites": [["Cs", "2i", 0.2876, 0.2595, 0.4631], ["Cs", "2i", 0.3072, 0.6716, 0.7814], ["H", "2i", 0.0221, 0.753, 0.3706], ["H", "2i", 0.4229, 0.0674, 0.8131], ["Si", "1a", 0, 0, 0], ["Si", "1c", 0, 0.5, 0], ["P", "2i", 0.1909, 0.1223, 0.8007], ["P", "2i", 0.2061, 0.6525, 0.3527], ["P", "2i", 0.2562, 0.8588, 0.1422], ["P", "2i", 0.2601, 0.3557, 0.0635], ["O", "2i", 0.0673, 0.1464, 0.6644], ["O", "2i", 0.0823, 0.6828, 0.4153], ["O", "2i", 0.0973, 0.517, 0.201], ["O", "2i", 0.1051, 0.9942, 0.8757], ["O", "2i", 0.1395, 0.4238, 0.9664], ["O", "2i", 0.1397, 0.9408, 0.1403], ["O", "2i", 0.1501, 0.2029, 0.1003], ["O", "2i", 0.1548, 0.6963, 0.0195], ["O", "2i", 0.3041, 0.8161, 0.3082], ["O", "2i", 0.3121, 0.0781, 0.7482], ["O", "2i", 0.3154, 0.2869, 0.9375], ["O", "2i", 0.3347, 0.6205, 0.4749], ["O", "2i", 0.4224, 0.4698, 0.1988], ["O", "2i", 0.4225, 0.964, 0.1335]], "relaxed_in": "r²SCAN", "starting_structure": "a measured one from the Crystallography Open Database"}, "values": {"electron_mass_mₑ": 0.52, "electron_masses_by_direction_mₑ": {"at 4° from [1−10]": 0.5, "at 19° from [110]": 0.52, "at 8° from c": 0.54}, "electron_density_of_states_mass_mₑ": 0.51, "effective_density_of_conduction_states_at_300_K_per_cm3": 9.2e+18, "conduction_bottom_at": "Γ", "distance_to_the_next_conduction_band_eV": 1.49, "hole_mass_mₑ": 6.6, "hole_masses_by_direction_mₑ": {"along b": 2.4, "at 23° from a": 32, "normal to the ab plane": "over 50"}, "hole_density_of_states_mass_mₑ": 7.8, "effective_density_of_valence_states_at_300_K_per_cm3": 5.5e+20, "valence_top_at": "zone-boundary point k = (0, 0, 0.5)", "distance_to_the_next_valence_band_eV": 0.1}, "ground_state": {"method": "r²SCAN", "program": "dft", "energy_above_hull_meV_per_atom": 0, "magnetic_order": "none"}, "notes_on_the_results": {"notes": ["The valence band comes within 0.02 eV of its top at Γ too.", "Holes, whose edge lies at the zone-boundary point k = (0, 0, 0.5): 2.37 mₑ along b, 32.0 at 23° from a and 1300 normal to the ab plane, with a harmonic mean of 6.61. Their band comes within 0.02 eV of that edge at Γ, where the gap counts as direct. Their density-of-states mass, with all bands and valleys, is 7.80 mₑ. At the edge's own wavevector, the next band lies 0.21 eV lower. Among the states within 0.1 eV of the edge, that vertical distance falls to about 0.10 eV."]}, "run_times": {"this_property": ["r²SCAN single point with band energies, 5 runs (46 atoms, 3×3×3 k-mesh): from 35 s (bands at 50 k-points) to 94 s (bands at 320 k-points) on 16 vCPUs (AMD EPYC), summing to 5.5 min.", "BoltzTraP2, band interpolation and Boltzmann transport (46 atoms, 7 bands, 509 irreducible k-points): 6 s on 4 vCPUs (Intel Xeon).", "Together these used 88 vCPU-minutes."]}}